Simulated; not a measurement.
{"formula": "Gd4Al4O11", "space_group": "P1", "property": "orbital make-up of the electronic states", "method": {"name": "r²SCAN, with Löwdin's projections of the states", "program": "our DFT code", "known_error": "In our tests on 61 crystals, our DFT code and VASP agreed within 0.05 eV on a centre and 1 point on a share nine times in ten, but another choice of orbitals often changes a share by 10 to 60% of itself, and typically moves a centre by 0.1 eV, or by 0.3 for an early metal's d and 0.7 for a metal's p."}, "notes": ["Our DFT code projects the states on free atoms' orbitals, made orthogonal by Löwdin's method, and our own script averages over energy, so counts and shares are approximate.", "A shell's centre is the mean energy of the middle 80% of its filled states, over all its element's atoms, and its marks are the means around their 10% and 90% points. Its count includes its share of the bonds, so a formally empty shell has one too.", "What a shell has below the lowest energy that is counted, as in the 2s bands of N, O and F, is left out, so its count can be short.", "r²SCAN puts Gd's filled 4f states about 3 eV too high, and its empty ones too low.", "Energies are from the valence-band top, and states are counted down to −12 eV. A shell may have gaps between its marks, so its centre is a mean and needn't be a level. Weight in a distant band can pull a mark far out, and the centre too.", "The shares of the highest filled and the lowest empty state are means over any states that are degenerate with them. Those within 0.3 eV can differ, since a flatter band nearby can outweigh that state.", "The rest of the states lies in shells that aren't named, such as most elements' outer s, or in no orbital, as between the atoms. Most metals' empty p shells aren't projected on, so their neighbours' counts and shares take in part of that weight.", "The d shell of Gd is wide enough to take in part of the neighbours' states, so its weight in the filled states can be too high.", "These states are calculated without spin–orbit coupling, which would split Gd 4f.", "The remaining notes are on the crystal's structure and ground state.", "The gap in r²SCAN is typically 20 to 30% too narrow, by our tests.", "r²SCAN can choose the wrong magnetic order, or give one to a crystal that really has none."], "caution": "The crystal's structure or ground state is in some doubt; see the notes after the results.", "values": {"filled_shells": {"Gd 5d": {"electrons_per_atom": 1.3, "centre_eV": -5.7, "lower_mark_eV": -8.2, "upper_mark_eV": -1.8}, "Gd 4f": {"electrons_per_atom": 7.1, "centre_eV": -5.71, "lower_mark_eV": -6.1, "upper_mark_eV": -5.1}, "Al 3p": {"electrons_per_atom": 0.8, "centre_eV": -6.48, "lower_mark_eV": -8.6, "upper_mark_eV": -1.2}, "O 2p": {"electrons_per_atom": 5.0, "centre_eV": -5.72, "lower_mark_eV": -8.3, "upper_mark_eV": -4.0}}, "shares_within_0.3_eV_of_the_valence_band_top_percent": {"Gd 5d": 33, "O 2p": 23, "Al 3p": 23, "Gd 4f": 7, "the rest": 15}, "shares_within_0.3_eV_of_the_conduction_band_bottom_percent": {"Gd 4f": 96, "Gd 5d": 2, "O 2p": 1, "the rest": 1}, "shares_of_the_highest_filled_state_percent": {"Gd 5d": 31, "O 2p": 24, "Al 3p": 22, "Gd 4f": 8, "the rest": 14}, "shares_of_the_lowest_empty_state_percent": {"Gd 4f": 91, "Gd 5d": 5, "O 2p": 1, "Al 3p": 1, "the rest": 2}}, "structure": {"cell": {"a": 5.252, "b": 5.275, "c": 7.44, "alpha": 89.93, "beta": 89.93, "gamma": 89.73}, "sites": [["Gd", "1a", 0, 0, 0], ["Gd", "1a", 0.015, 0.069, 0.5011], ["Gd", "1a", 0.4961, 0.5654, 0.504], ["Gd", "1a", 0.5143, 0.4984, 0.0021], ["Al", "1a", 0.0066, 0.5342, 0.2513], ["Al", "1a", 0.0064, 0.5327, 0.7512], ["Al", "1a", 0.5073, 0.0323, 0.7516], ["Al", "1a", 0.5073, 0.0334, 0.252], ["O", "1a", 0.0799, 0.5454, 0.0004], ["O", "1a", 0.2251, 0.8164, 0.2892], ["O", "1a", 0.2276, 0.8134, 0.7127], ["O", "1a", 0.2897, 0.3172, 0.2912], ["O", "1a", 0.4335, 0.0496, 0.0005], ["O", "1a", 0.5758, 0.0242, 0.5026], ["O", "1a", 0.7264, 0.7527, 0.7901], ["O", "1a", 0.7247, 0.7513, 0.2121], ["O", "1a", 0.7851, 0.2536, 0.7883], ["O", "1a", 0.7903, 0.2501, 0.2127], ["O", "1a", 0.9352, 0.5206, 0.5016]], "relaxed_in": "r²SCAN", "starting_structure": "a calculated one from the Open Quantum Materials Database"}, "ground_state": {"method": "r²SCAN", "program": "our DFT code", "energy_above_hull_meV_per_atom": 76, "magnetic_order": "antiferromagnetic", "kind_of_order_is_decided_in_this_method": false}, "notes_on_the_results": {"notes": ["The remaining notes are on the crystal's structure and ground state.", "The magnetic order is undecided, since the lowest states are too close to rank with confidence."]}, "run_times": {"this_property": ["Our DFT code, r²SCAN single point with density of states (38 atoms, 75 k-points, 484-point k-mesh for the density of states, spin-polarised): 5.8 min on 16 vCPUs (AMD EPYC)."]}}